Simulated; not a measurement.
{"formula": "FrNO2", "space_group": "P3_121", "property": "refractive index and optical absorption", "method": {"name": "r²SCAN by independent particles, moved to HSE06's gap, without excitons, local fields, phonons or spin–orbit coupling", "program": "dft", "known_error": "In our tests on 54 crystals with direct gaps over 1.2 eV, it missed the refractive index measured below the gap by 3% on average, while Abbe numbers were about a quarter too high, and absorption near the edge was often only half the measured."}, "notes": ["Local fields, which are strong in a molecule or a molecular ion, would lower the index most along its bonds, and can halve the birefringence.", "The nitrite ion also absorbs light near 3.5 eV, by an excitation within the ion, which a band gap leaves out (in water at 354 nm: Holliman et al., 2017, Sci. Rep. 7, 11105).", "Coordinates of k are in the reciprocal axes of the conventional cell.", "The remaining notes are on the crystal's structure and ground state.", "Nearly all the compounds of Fr from which the hull is built are copies of like elements' compounds, so a missing competing phase is likelier than usual.", "The gap in r²SCAN is typically 20 to 30% too narrow, by our tests."], "values": {"refractive_index_at_long_wavelengths": 1.63, "electronic_permittivity": 2.65, "refractive_index_at_589_nm": 1.65, "refractive_index_at_589_nm_by_polarisation": {"across c": 1.61, "along c": 1.73}, "birefringence_at_long_wavelengths": 0.114, "birefringence_at_589_nm": 0.123, "abbe_number": 43, "onset_of_direct_absorption_at_1_per_μm_eV": 4.44, "onset_above_band_gap_eV": 0.19, "onset_of_direct_absorption_at_10_per_μm_eV": 6.43, "direct_absorption_at_589_nm_per_μm": 0, "efficiency_of_an_ideal_solar_cell_0.5_μm_thick_by_direct_absorption_percent": 0.0}, "structure": {"cell": {"a": 6.068, "c": 8.049}, "sites": [["Fr", "3a", 0.3049, 0, "1/3"], ["N", "3b", 0.319, 0, "5/6"], ["O", "6c", 0.1069, 0.4836, 0.0549]], "relaxed_in": "r²SCAN", "starting_structure": "a guess, made by putting other elements into another crystal's structure, with its cell estimated from like compounds, by learned potentials and a fit to DFT's volumes"}, "ground_state": {"method": "r²SCAN", "program": "dft", "energy_above_hull_meV_per_atom": 0, "magnetic_order": "none"}, "notes_on_the_results": {"notes": ["Every transition is moved up by 1.49 eV, which makes the least direct gap 4.43 eV, as in HSE06. The band gap in HSE06 is 4.25 eV, and without phonons nothing is absorbed between the two.", "The transition across r²SCAN's least direct gap, at a point near k = (0.34, 0.02, 0.37), is weak: its Kane energy 2|p|²/m is 0.02 eV, as a mean over polarisations. The first transition at that point whose mean Kane energy is 1 eV or more lies 2.04 eV higher.", "Up to 11 eV, the mean ε₂, smoothed by 0.1 eV, has 5 peaks, of which the lowest in energy and the most prominent are 0.43 at 4.7 eV, 4.7 at 6.8 eV, 0.53 at 7.6 eV and 2.1 at 10.2 eV.", "The onsets share the error of HSE06's gap. In our tests on crystals other than halides to which it gave 4 to 6 eV, HSE06 missed 14 measured band gaps by 0.4 eV on average, nearly always too narrow, and 28 edges of absorption by as much, either way."]}, "run_times": {"this_property": ["HSE06 single point with band energies (12 atoms, 36 k-points, bands at 4 k-points): 19 s on 16 vCPUs (AMD EPYC).", "r²SCAN single point with independent-particle optics, 2 runs (12 atoms, 100 k-points): 34 s (1 k-point for the optics, 23 empty bands) and 7.0 min (49 empty bands, k·p interpolation between the k-points) on 4 vCPUs (Intel Xeon).", "Together these used 35 vCPU-minutes."]}}